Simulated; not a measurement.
{"formula": "ZrCu4Ge2", "space_group": "P4_2/mnm", "property": "band gap", "method": {"name": "HSE06, without phonons or spin–orbit coupling", "program": "dft", "known_error": "In our tests HSE06 closed several narrow gaps, of up to 0.3 eV, and an optical one of 0.75 eV. A zero can also be false where the real crystal has a lower symmetry."}, "structure": {"cell": {"a": 7.137, "c": 3.892}, "sites": [["Zr", "2a", 0, 0, 0], ["Cu", "8i", 0.1499, 0.5961, 0], ["Ge", "4f", 0.2882, 0.2882, 0]], "relaxed_in": "r²SCAN", "starting_structure": "a guess, made by putting other elements into another crystal's structure, and relaxing or resizing it with learned potentials"}, "values": {"band_gap_eV": 0.0}, "ground_state": {"method": "r²SCAN", "program": "dft", "energy_above_hull_meV_per_atom": 10, "band_gap_eV": 0.0, "magnetic_order": "none"}, "run_times": {"this_property": ["HSE06 single point with band energies (14 atoms, 108 k-points, bands at 7 k-points): 39 s on 16 vCPUs (AMD EPYC)."]}}